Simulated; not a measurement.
{"formula": "BaIrAuSb2", "space_group": "P4/nmm", "property": "orbital make-up of the electronic states", "method": {"name": "r²SCAN+rVV10, with Löwdin's projections of the states", "program": "our DFT code", "known_error": "In our tests on 61 crystals, our DFT code and VASP agreed within 0.05 eV on a centre and 1 point on a share nine times in ten, but another choice of orbitals often changes a share by 10 to 60% of itself, and typically moves a centre by 0.1 eV, or by 0.3 for an early metal's d and 0.7 for a metal's p."}, "notes": ["Our DFT code projects the states on free atoms' orbitals, made orthogonal by Löwdin's method, and our own script averages over energy, so counts and shares are approximate.", "A shell's centre is the mean energy of the middle 80% of its filled states, over all its element's atoms, and its marks are the means around their 10% and 90% points. Its count includes its share of the bonds, so a formally empty shell has one too.", "Energies are from the Fermi level, and states are counted down to −12 eV, or −17 for Ba 5p, Sb 5s and Sb 5p. A shell may have gaps between its marks, so its centre is a mean and needn't be a level. Weight in a distant band can pull a mark far out, and the centre too.", "Densities of states are of both spins, and are converged to about 5%, except beside narrow peaks and in dips. Those at the Fermi level are averaged over about 0.1 eV, so beside a steep edge they take in its tail.", "The rest of the states lies in shells that aren't named, such as most elements' outer s, or in no orbital, as between the atoms. Most metals' empty p shells aren't projected on, so their neighbours' counts and shares take in part of that weight.", "The empty d shell of Ba is projected on for the shares, and not for the counts.", "The d shell of Ba is wide enough to take in part of the neighbours' states, so its weight at the Fermi level can be too high."], "values": {"filled_shells": {"Ba 5p": {"electrons_per_atom": 6.0, "centre_eV": -13.36, "lower_mark_eV": -13.6, "upper_mark_eV": -12.2}, "Ir 5d": {"electrons_per_atom": 8.3, "centre_eV": -2.7, "lower_mark_eV": -4.8, "upper_mark_eV": -1.1}, "Au 5d": {"electrons_per_atom": 9.7, "centre_eV": -4.58, "lower_mark_eV": -5.6, "upper_mark_eV": -3.0}, "Sb 5s": {"electrons_per_atom": 1.7, "centre_eV": -9.77, "lower_mark_eV": -11.4, "upper_mark_eV": -4.3}, "Sb 5p": {"electrons_per_atom": 3.7, "centre_eV": -3.45, "lower_mark_eV": -6.3, "upper_mark_eV": -0.7}}, "states_at_the_fermi_level_per_eV_per_atom": 0.37, "mean_states_per_eV_per_atom_in_ranges_from_the_fermi_level": {"−1.5 to 0 eV": 0.58, "−0.3 to 0 eV": 0.43, "0 to 0.3 eV": 0.34, "0 to 1.5 eV": 0.29}, "shares_at_the_fermi_level_percent": {"Sb 5p": 41, "Ir 5d": 23, "Ba 5d": 15, "Au 5d": 5, "Sb 5s": 4, "the rest": 12}, "states_at_the_fermi_level_per_eV_per_atom_of_its_element": {"Ba 5d": 0.28, "Ir 5d": 0.42, "Au 5d": 0.091, "Sb 5s": 0.035, "Sb 5p": 0.38}}, "structure": {"origin_choice": 2, "cell": {"a": 4.786, "c": 10.625}, "sites": [["Ba", "2c", 0.25, 0.25, 0.2475], ["Ir", "2c", 0.25, 0.25, 0.6087], ["Au", "2a", 0.75, 0.25, 0], ["Sb", "2b", 0.75, 0.25, 0.5], ["Sb", "2c", 0.25, 0.25, 0.8545]], "relaxed_in": "r²SCAN+rVV10", "starting_structure": "a calculated one from the Open Quantum Materials Database"}, "ground_state": {"method": "r²SCAN+rVV10", "program": "our DFT code", "energy_above_hull_meV_per_atom": 63, "magnetic_order": "none"}, "notes_on_the_results": {"notes": ["Within 1.5 eV of the Fermi level the density of states, per eV and atom and averaged over about 0.1 eV, is highest (0.77) at −1.40 eV. It stays above half of that from −2.88 to −0.03 eV, which reaches beyond those 1.5 eV. Within 1.5 eV of the Fermi level it is lowest (0.21) at +1.40 eV.", "These states are calculated without spin–orbit coupling, which would split Au 5d, Ba 5p, Ir 5d and Sb 5p.", "The remaining notes are on the crystal's structure and ground state.", "The crystal's relaxation began in space group P2_1/m with 10 atoms in the primitive cell, and ended within 0.03 Å of the higher symmetry of space group P4/nmm."]}, "run_times": {"this_property": ["Our DFT code, r²SCAN+rVV10 single point with density of states, 2 runs (10 atoms, 256 k-points, 1,372-point k-mesh for the density of states): 61 to 73 s each on 16 vCPUs.", "Of these, the runs added for the analysis of the shells (methods run: r²SCAN+rVV10) used 16 vCPU-minutes.", "Of these, the runs added for the analysis of the Fermi level (methods run: r²SCAN+rVV10) used 19 vCPU-minutes.", "A calculation may also rest on runs that weren't added for it."]}}